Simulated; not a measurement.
{"formula": "Fr2CuAsCl6", "space_group": "Fm-3m", "property": "relaxed structure and formation energy", "method": {"name": "r²SCAN+rVV10", "program": "dft", "known_error": "On compounds with a large volume per atom in our tests, it missed measured formation enthalpies by 0.06 eV per atom and volumes by 1.7% on average."}, "notes": ["A learned potential took the relaxation's first steps, and DFT finished it. No distortion of lower symmetry was looked for, except any that an order of spins or orbitals brings, so the crystal may be unstable against one.", "The values with spin–orbit coupling rest on a further run, with no atom moved. All the others leave it out.", "The hull is built from a list of measured and predicted phases of these elements, in the same method. Most of those were relaxed by a learned potential and then loosely by DFT, which in a few left the potential's cell as it was.", "Our list of phases has no other structure of this formula, so none was compared.", "Nearly all the compounds of Fr from which the hull is built are copies of like elements' compounds, so a missing competing phase is likelier than usual.", "r²SCAN binds monovalent Cu in halides too weakly against divalent Cu and the metal, by 0.3 to 0.5 eV for each Cu atom in our tests against measurement. So it makes the real CuCl, CuBr and CuI unstable, and halides with less Cu too stable.", "Francium has no stable isotope, so this crystal is radioactive.", "r²SCAN+rVV10 puts Cu's and Ag's filled d levels too high, so such a compound's gap is typically 1 to 2 eV too narrow, and can close."], "caution": "Some of these results are doubtful; see the notes after them.", "values": {"formation_energy_eV_per_atom": -1.435, "energy_above_hull_meV_per_atom": 33, "band_gap_eV": 0.67, "gap_is_direct": false, "least_direct_gap_eV": 1.65, "density_g_per_cm3": 5.07, "volume_Å3_per_atom": 26.1, "magnetic_order": "none", "formation_energy_with_spin_orbit_eV_per_atom": -1.434, "band_gap_with_spin_orbit_eV": 0.65, "least_direct_gap_with_spin_orbit_eV": 1.58, "dimensions_of_bonding": 3, "is_polar": false, "nearest_neighbours_Å": {"Cu–Cl": 2.52, "As–Cl": 2.55, "Fr–Cl": 3.59}, "neighbours": {"Fr": "12 Cl at 3.59 Å [FrCl₁₂ cuboctahedron]", "Cu": "6 Cl at 2.52 Å [CuCl₆ octahedron]", "As": "6 Cl at 2.55 Å [AsCl₆ octahedron]", "Cl": "1 Cu at 2.52 Å, 1 As at 2.55 Å (Cu–Cl–As 180°) and 4 Fr at 3.59 Å"}, "lowest_mixture_of_other_formulas": [{"formula": "Fr3As2Cl9", "space_group": "P-3m1", "share_of_atoms": 0.7, "formation_energy_eV_per_atom": -1.578, "structure_is_by_analogy": true}, {"formula": "FrCuCl3", "space_group": "P6_122", "share_of_atoms": 0.25, "formation_energy_eV_per_atom": -1.452, "structure_is_by_analogy": true}, {"formula": "Cu", "share_of_atoms": 0.05}], "energy_above_that_mixture_meV_per_atom": 33}, "structure": {"cell": {"a": 10.145}, "sites": [["Fr", "8c", 0.25, 0.25, 0.25], ["Cu", "4a", 0, 0, 0], ["As", "4b", 0.5, 0.5, 0.5], ["Cl", "24e", 0.2489, 0, 0]], "relaxed_in": "r²SCAN+rVV10", "before_relaxation": {"source": "a guess, made by putting other elements into another crystal's structure, with its cell estimated from like compounds, by learned potentials and a fit to DFT's volumes", "space_group": "Fm-3m", "cell": {"a": 10.252}, "sites": [["Fr", "8c", 0.25, 0.25, 0.25], ["Cu", "4a", 0, 0, 0], ["As", "4b", 0.5, 0.5, 0.5], ["Cl", "24e", 0.2503, 0, 0]]}}, "notes_on_the_results": {"notes": ["With a gap as narrow as this crystal's, r²SCAN+rVV10 can put the wrong valley lowest, as it does in Ge.", "Through its 6 Cl, Cu shares corners with 6 As. Through its 6 Cl, As shares corners with 6 Cu. That count leaves out Fr.", "The formation energy is relative to bcc Fr (a calculated form, as the solid has never been made), fcc Cu, grey As and Cl₂ molecules.", "The relaxed crystal is itself among the listed phases, one built by analogy with a form of Cs₂CuAsCl₆.", "No moments survive from a start with parallel spins.", "The band gap is indirect, from X to L. The least direct gap lies at L."]}, "run_times": {"relaxation_and_ground_state": ["The learned potential PET-MAD, first guess at the structure, which DFT may not use (10 atoms): 10 s on 4 vCPUs (AMD EPYC).", "r²SCAN+rVV10 single point, 3 runs (10 atoms): from 29 s (4×4×4 k-mesh) to 66 s (4×4×4 k-mesh, spin-polarised) on 4 vCPUs (Intel Xeon), summing to 2.1 min.", "r²SCAN+rVV10 relaxation (10 atoms, 4×4×4 k-mesh, 4 steps): 2.0 min on 4 vCPUs (Intel Xeon).", "r²SCAN+rVV10 single point with band energies, 3 runs (10 atoms, 5×5×5 k-mesh): from 33 s (bands at 12 k-points) to 37 s (bands at 20 k-points) on 4 vCPUs (Intel Xeon), summing to 1.7 min.", "r²SCAN+rVV10+SOC single point with band energies (10 atoms, 4×4×4 k-mesh, bands at 8 k-points): 31 s on 16 vCPUs (AMD EPYC).", "Together these used 32 vCPU-minutes."]}}